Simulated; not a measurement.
{"formula": "BaPdTe", "space_group": "I4_1md", "property": "point defect", "of": {"defect": "Ba vacancy"}, "method": {"name": "HSE06 supercell at one k-point, with the atoms held where r²SCAN+rVV10 left them after a search in PBEsol, and corrected for its size", "program": "VASP 6.6.1, with our DFT code for the band gap and the permittivities, and pydefect 0.10.1 for the correction"}, "notes": ["Charges from +2 to −2 were calculated, in a supercell of 54 atoms whose images lie 12.8 Å apart. There, at one mean-value k-point, away from Γ, VASP relaxed eight defect structures with PBEsol, and then, with r²SCAN+rVV10, the best at each charge that the defect held. A relaxation stops, often at its first step in the second functional, once it is predicted to gain under 4 meV more in the first or 8 meV in the second, and that gain is counted. One that runs out of steps may have up to 50 meV left. The size correction (after Kumagai and Oba) uses a static permittivity of 16.5 to 17.1 by axis.", "VASP then ran HSE06 on one of the defect's structures and on the perfect cell, with the atoms held. Those are the states that were stable in r²SCAN or might become so, and the hybrid hasn't tested any other charge. The valence-band top is the perfect cell's highest level, moved by r²SCAN's step from its k-point to the true top, and the gap of 1.1 eV is HSE06's by our DFT code. These values leave out spin–orbit coupling, which hardly changes the ground state's gap.", "The remaining notes are on the crystal's structure and ground state.", "Without spin–orbit coupling, a narrow gap in r²SCAN+rVV10 of a compound of Sb, Te, Hg or Tl can be too wide as well as too narrow."], "caution": "Some of these results are doubtful; see the notes after them.", "values": {"host_band_gap_eV": 1.07, "stable_charges": null, "transition_levels": [{"charges": "0/-1", "above_valence_band_eV": null, "below_conduction_band_eV": null}, {"charges": "-1/-2", "above_valence_band_eV": null, "below_conduction_band_eV": null}]}, "structure": {"cell": {"a": 4.625, "c": 16.292}, "sites": [["Ba", "4a", 0, 0, 0], ["Pd", "4a", 0, 0, 0.4178], ["Te", "4a", 0, 0, 0.584]], "relaxed_in": "r²SCAN+rVV10", "starting_structure": "a calculated one from the Alexandria database"}, "ground_state": {"method": "r²SCAN+rVV10", "program": "our DFT code", "energy_above_hull_meV_per_atom": 60, "magnetic_order": "none"}, "notes_on_the_results": {"notes": ["As the Fermi level rises through the gap, the defect's charge seems to go from 0 to −1, then −2. (0/−1) isn't settled: at a charge of 0, a further hole may well be held like the one before it, but this method can't show by how much. (−1/−2) isn't settled: at a charge of −1, its hole might trap itself in so polar a crystal, and no distortion that would trap it was calculated. It isn't known whether the defect can turn positive.", "Counting from the valence-band top, the study from r²SCAN+rVV10's energies, in the same gap, has (0/−1) not settled; (−1/−2) not settled. Not all of that study's levels are settled.", "At a charge of −2, its 6 nearest Pd (at first 3.53 to 3.58 Å away) move about 0.1 Å outwards, and its 6 nearest Te (at first 3.55 Å away) move by under 0.05 Å on average.", "The remaining notes are on the crystal's structure and ground state.", "Another structure of this formula, one from Alexandria in space group P6_3/mmc, lies 11 meV per atom below the crystal."], "on_the_method": {"known_error": "This sort of defect wasn't checked systematically, but donors' levels deeper than 0.1 eV were 0.3 eV from measured ones on average, and anion vacancies' 0.5 eV."}}, "run_times": {"this_property": ["Our DFT code, r²SCAN single point, 2 runs (6 atoms): 8 s (75 k-points) and 12 s (243 k-points) on 4 vCPUs (AMD EPYC).", "Our DFT code, r²SCAN single point with band energies, 3 runs (6 atoms, 147 k-points): from 10 s (bands at 9 k-points) to 23 s (bands at 87 k-points) on 4 vCPUs, summing to 43 s.", "Our DFT code, HSE06 single point with band energies (6 atoms, 147 k-points, bands at 5 k-points): 2.5 min on 16 vCPUs (AMD EPYC).", "Our DFT code, HSE06 single point (6 atoms, 147 k-points): 64 s on 16 vCPUs (Intel Xeon).", "Our DFT code, r²SCAN DFPT Γ-point phonons, permittivity and Born charges with their ground state (6 atoms, 243 k-points, further k-points of its own for the field's response): 82 s on 16 vCPUs (AMD EPYC).", "pydefect, finite-size charge corrections, 8 runs: 2 to 3 s each on 4 vCPUs, summing to 20 s.", "Its runs, timed or not, include those on the perfect crystal, and the semilocal search for the defect's structures."]}}